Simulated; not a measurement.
{"formula": "Ca2GeO4", "space_group": "I4/mmm", "property": "core-level shift in X-ray photoemission", "of": {"line": "O 1s", "reference": "IrO₂, in space group 136"}, "method": {"name": "r²SCAN without spin–orbit coupling, with a core electron taken out of one atom in a supercell of 63 atoms, and the valence electrons relaxed (ΔSCF). Our own script subtracts the reference crystal's result", "program": "VASP 6.6.1, with our DFT code and pydefect 0.10.1 for a charged supercell's images", "known_error": "In our tests on 16 lines of oxides with a gap, 11 shifts were 0.4 to 1.5 eV above the measured ones, by 1.1 on average, and the others, which were Ti's and those of the narrow-gap Bi₂O₂Se, were up to 0.8 below them."}, "notes": ["The hole leaves the supercell charged. The screening part includes a correction of +0.63 eV for its periodic images, with the electrons' permittivity of 3.7 that our DFT code gives in r²SCAN.", "Counted from the valence band's top, as the known error's measurements of such crystals are too, a shift tells as much of that top as of the atom's charge. Counted from the Fermi level, as most spectra are, the line would lie higher by up to that top's real distance from the conduction band. The top is r²SCAN's, whose error differs between kinds of state, so a small shift between two crystals with unlike tops may be the functional's.", "The sites of O are numbered as the structure lists them, and a value without a site is the mean over its atoms.", "A positive shift is a higher binding energy than the reference's. The initial-state part is from the level's depth in the ground state, and the screening part is positive where the hole is screened less well than in the reference. Satellites, vibrations and surfaces are left out.", "The level's depth is from the crystal's own cell, and the screening part from two runs of the supercell with the same settings, with the hole and without. There the hole's atom is a species of its own, and the others may have softer PAW files.", "The reference was calculated at its measured structure.", "The remaining notes are on the crystal's structure and ground state.", "A real form can lie above another if it is made at high pressure or temperature. DFT can also misrank two forms, as r²SCAN puts rutile above anatase, and hcp Co above bcc.", "The gap in r²SCAN is typically 20 to 30% too narrow, by our tests."], "structure": {"cell": {"a": 3.73, "c": 11.706}, "sites": [["Ca", "4e", 0, 0, 0.3543], ["Ge", "2a", 0, 0, 0], ["O", "4c", 0, 0.5, 0], ["O", "4e", 0, 0, 0.1614]], "relaxed_in": "r²SCAN", "starting_structure": "a calculated one from the Materials Project"}, "values": {"binding_energy_from_the_valence_band_top_eV": 528.42, "binding_energy_shift_eV": -1.58, "initial_state_part_eV": -3.47, "screening_part_eV": 1.89, "binding_energy_from_the_valence_band_top_by_site_eV": {"O1": 528.78, "O2": 528.05}, "binding_energy_shift_by_site_eV": {"O1": -1.22, "O2": -1.95}, "initial_state_part_by_site_eV": {"O1": -3.27, "O2": -3.68}, "screening_part_by_site_eV": {"O1": 2.04, "O2": 1.73}, "counted_from": "the valence band's top", "reference_counted_from": "the Fermi level"}, "ground_state": {"method": "r²SCAN", "program": "our DFT code", "energy_above_hull_meV_per_atom": 99, "magnetic_order": "none"}, "notes_on_the_results": {"notes": ["The remaining notes are on the crystal's structure and ground state.", "The crystal lies 99 meV per atom above another structure of this formula, a measured one (COD 2104154) in space group Pnma."]}, "run_times": {"this_property": ["Our DFT code, r²SCAN DFPT permittivity and Born charges with their ground state (7 atoms, 100 k-points, further k-points of its own for the field's response): 17 s on 4 vCPUs (Intel Xeon).", "pydefect, image-charge correction: 1 s on 4 vCPUs (Intel Xeon).", "Its runs, timed or not, include those on its reference."]}}